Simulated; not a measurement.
{"formula": "K6H2I3Cl", "space_group": "C2/m", "property": "Bader charges", "method": {"name": "r²SCAN+rVV10, with Bader's analysis of the density", "program": "our DFT code", "known_error": "In our tests on over 100 crystals, our DFT code's and VASP's mean charges of an element differed by 0.01 e in the median, and by about 0.3 e at most, in perchlorates, where our DFT code's match a calculation with all the electrons."}, "notes": ["A Bader charge is not an oxidation state: in a salt it's usually smaller, and in an alloy it also counts how the atoms share the space.", "Our own script averages the atoms' charges, and gives any maximum of the density on a bond between two like atoms of a non-metal or metalloid to those atoms.", "The values leave out spin–orbit coupling.", "The remaining notes are on the crystal's structure and ground state.", "The gap in r²SCAN+rVV10 is typically 20 to 30% too narrow, by our tests."], "values": {"mean_charges_e": {"K": 0.82, "H": -0.8, "I": -0.82, "Cl": -0.86}, "mean_basin_volumes_Å3": {"K": 23.6, "H": 27.2, "I": 57.5, "Cl": 40.1}}, "structure": {"cell": {"a": 7.913, "b": 13.682, "c": 8.006, "beta": 109.29}, "sites": [["K", "4i", 0.2236, 0, 0.2051], ["K", "8j", 0.2414, 0.3276, 0.2096], ["H", "4g", 0, 0.1669, 0], ["I", "2c", 0, 0, 0.5], ["I", "4h", 0, 0.3375, 0.5], ["Cl", "2b", 0, 0.5, 0]], "relaxed_in": "r²SCAN+rVV10", "starting_structure": "a calculated one from the Alexandria database"}, "ground_state": {"method": "r²SCAN+rVV10", "program": "our DFT code", "energy_above_hull_meV_per_atom": 48, "magnetic_order": "none"}, "run_times": {"this_property": ["Our DFT code, r²SCAN+rVV10 single point with Bader charges (12 atoms, 96 k-points): 27 s on 16 vCPUs (Intel Xeon)."]}}